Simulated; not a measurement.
{"formula": "SrLaAlS4", "space_group": "P2_1/m", "property": "Seebeck coefficient against doping and temperature", "of": {"carriers": "holes"}, "method": {"name": "Boltzmann equation at a constant relaxation time, on HSE06's bands with spin–orbit coupling, as our own script fitted them to its levels and r²SCAN's", "program": "The DFT code and BoltzTraP2 26.3.1", "known_error": "In our only tests with gaps over 1 eV in r²SCAN, on three oxides and TiCoSb, whose gaps reach 2.2 eV, it fell short of all 14 measured coefficients, typically by a third."}, "notes": ["BoltzTraP2 interpolated the bands from 401 k-points that symmetry leaves distinct, and misses further points near the edges by about 2 meV.", "Each mass is that of one parabolic band with as many holes and the same conductivity or Seebeck coefficient.", "While one sign of carrier conducts, the coefficient depends on how the relaxation time changes with energy, and not on its length. The second set of values has scattering in proportion to the density of states, which in doped crystals missed measurements by more, nearly always falling short, and sometimes had the wrong sign.", "The highest power factor is sought among the dopings of 10¹⁷ to 10²¹ per cm³ that give the coefficient the carriers' own sign, and leave the Fermi level within 0.5 eV of the gap.", "Doping only moves the Fermi level in the static crystal's bands, which is crude at 10²¹ per cm³. Phonon drag and polarons are left out, and whether the crystal can be so doped or so heated isn't calculated.", "The remaining notes are on the crystal's structure and ground state.", "The gap in r²SCAN is typically 20 to 30% too narrow, by our tests."], "caution": "Some of these results are doubtful; see the notes after them.", "structure": {"cell": {"a": 6.668, "b": 6.667, "c": 8.18, "beta": 107.58}, "sites": [["Sr", "2e", 0.2366, 0.25, 0.434], ["La", "2e", 0.2776, 0.25, 0.9466], ["Al", "2e", 0.7327, 0.25, 0.8066], ["S", "2e", 0.9214, 0.25, 0.0832], ["S", "2e", 0.9314, 0.25, 0.6327], ["S", "4f", 0.4969, 0.0035, 0.246]], "relaxed_in": "r²SCAN", "starting_structure": "a calculated one from the Alexandria database"}, "values": {"net_doping_per_cm3": [1e+18, 1e+19, 1e+20, 1e+21], "seebeck_coefficient_microvolt_per_K": {"300 K": [548, 352, 169, 32], "600 K": [630, 432, 238, 64], "900 K": [672, 474, 277, 94]}, "seebeck_coefficient_with_scattering_by_density_of_states_microvolt_per_K": {"300 K": [484, 290, 125, 25], "600 K": [589, 392, 204, 47], "900 K": [638, 440, 246, 64]}, "seebeck_coefficient_by_axis_microvolt_per_K": {"best conducting": {"300 K": [550, 354, 170, 34], "600 K": [632, 434, 239, 66], "900 K": [674, 475, 278, 95]}, "second": {"300 K": [548, 352, 171, 21], "600 K": [629, 431, 235, 47], "900 K": [665, 467, 269, 81]}, "third": {"300 K": [502, 305, 115, 11], "600 K": [571, 373, 179, 38], "900 K": [624, 426, 232, 110]}}, "conductivity_over_relaxation_time_1e18_per_ohm_m_s": {"300 K": [0.038, 0.37, 3.6, 28], "600 K": [0.033, 0.33, 3.3, 26], "900 K": [0.03, 0.3, 3.0, 25]}, "conductivity_over_relaxation_time_by_axis_1e18_per_ohm_m_s": {"best conducting": {"300 K": [0.098, 0.98, 9.4, 75], "600 K": [0.089, 0.88, 8.6, 72], "900 K": [0.081, 0.81, 7.9, 67]}, "second": {"300 K": [0.011, 0.11, 1.0, 7.9], "600 K": [0.0095, 0.095, 0.93, 7.0], "900 K": [0.0085, 0.084, 0.83, 6.3]}, "third": {"300 K": [0.0039, 0.038, 0.29, 0.77], "600 K": [0.0022, 0.022, 0.19, 0.74], "900 K": [0.0016, 0.015, 0.14, 0.77]}}, "fermi_level_below_the_valence_band_top_eV": {"300 K": [-0.1, -0.04, 0.04, 0.22], "600 K": [-0.26, -0.14, -0.01, 0.22], "900 K": [-0.43, -0.25, -0.07, 0.2]}, "conductivity_mass_in_electron_masses": {"300 K": [0.75, 0.75, 0.79, 1.0], "600 K": [0.84, 0.85, 0.87, 1.1], "900 K": [0.93, 0.93, 0.95, 1.1]}, "seebeck_mass_in_electron_masses": {"300 K": [1.5, 1.5, 1.6, 1.1], "600 K": [1.4, 1.4, 1.4, 1.1], "900 K": [1.3, 1.3, 1.3, 1.1]}, "highest_power_factor_over_relaxation_time_1e10_W_per_m_K2_s": {"300 K": 10, "600 K": 21, "900 K": 29}, "doping_at_that_power_factor_per_cm3": {"300 K": 1e+20, "600 K": 2e+20, "900 K": 3e+20}, "seebeck_coefficient_at_that_power_factor_microvolt_per_K": {"300 K": 150, "600 K": 166, "900 K": 175}, "gap_of_these_bands_eV": 2.63}, "ground_state": {"method": "r²SCAN", "program": "dft", "energy_above_hull_meV_per_atom": 28, "magnetic_order": "none"}, "notes_on_the_results": {"notes": ["The bands are r²SCAN's, corrected by a fit to HSE06's own levels at 43 k-points. Near the edges the fit misses a point that is left out of it by about 7 meV, on average.", "The bands have a gap of 2.63 eV, against a gap of 2.16 eV in r²SCAN with spin–orbit coupling. HSE06 places f bands only roughly, so these results would be unreliable if the narrow f bands of La lay near a band edge, which this calculation doesn't tell.", "Within 0.3 eV of their top, the valence bands have maxima at Γ (one valley).", "The values without an axis are for grains of all orientations side by side. In so low a symmetry the axes are the conductivity's principal ones, which are found anew at each doping and temperature. It can conduct under 5% as well along the third as it does at best, so the coefficient there is of little use."]}, "run_times": {"this_property": ["r²SCAN+SOC single point with band energies, 8 runs (14 atoms, 24 k-points): from 9 s (bands at 6 k-points) to 49 s (bands at 86 k-points) on 16 vCPUs (AMD EPYC), summing to 3.3 min.", "Gaussian-process model of a hybrid's correction to the bands, 3 runs: 2 s each on 4 vCPUs (AMD EPYC), summing to 6 s.", "HSE06+SOC single point with band energies, 2 runs (14 atoms, 12 k-points, light settings): 1.7 min (bands at 21 k-points) and 2.3 min (bands at 16 k-points) on 16 vCPUs.", "BoltzTraP2, band interpolation and Boltzmann transport (14 atoms, 9 bands, 401 irreducible k-points): 4 s on 4 vCPUs (AMD EPYC).", "BoltzTraP2, band interpolation and search for valleys (14 atoms, 9 bands, 401 irreducible k-points): 3 s on 4 vCPUs (AMD EPYC).", "Together these used 2.0 vCPU-hours."]}}